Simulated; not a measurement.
{"formula": "Ag3BiCd2O6", "space_group": "C2/m", "property": "surface energy and work function", "of": {"face": "(0 0 1)", "termination": "half a plane of Ag, with 3 O at 2.07 Å beneath it as cut"}, "method": {"name": "r²SCAN on a slab", "program": "dft", "known_error": "In our r²SCAN tests, work functions were 0.2 eV too low on average and up to 0.7 (37 faces of 16 crystals), and five elements' mean surface energies within 21% of measurement; compounds' are untested."}, "notes": ["The surface stress is rough: in our test on one face of a metal, it went from 0.8 to 1.9 N/m with the mesh and the thickness.", "The cut leaves half of one plane on each side, and a face that ends in a whole plane can have very different values.", "The cut breaks 10.1 Ag–O (2.07 Å) and 3.4 Ag–Ag (3.05 Å) bonds per nm², for the two new faces together.", "The slab is bare and stoichiometric. A learned potential (PET-OMat) chose its cut and starting positions, from which r²SCAN relaxed it. A reconstruction may have been missed, and no other thickness was tried.", "The values leave out spin–orbit coupling.", "The remaining notes are on the crystal's structure and ground state.", "r²SCAN puts Cu's and Ag's filled d levels too high, so such a compound's gap is typically 0.8 to 1.5 eV too narrow, and can close."], "caution": "Some of these results are doubtful; see the notes after them.", "structure": {"cell": {"a": 5.834, "b": 10.142, "c": 6.689, "beta": 107.87}, "sites": [["Ag", "2a", 0, 0, 0], ["Ag", "4g", 0, 0.3494, 0], ["Bi", "2d", 0, 0.5, 0.5], ["Cd", "4h", 0, 0.1669, 0.5], ["O", "4i", 0.1289, 0, 0.3252], ["O", "8j", 0.0926, 0.3454, 0.325]], "relaxed_in": "r²SCAN", "starting_structure": "a guess, made by putting other elements into another crystal's structure, and relaxing or resizing it with learned potentials", "slab": {"atoms": 48, "thickness_A": 12.7, "surface_cell": {"a": 5.83, "b": 10.14, "gamma": 90.0}}}, "values": {"surface_energy_J_per_m2": 1.06, "work_function_eV": 4.66, "tensile_surface_stress_averaged_over_directions_N_per_m": 0.0, "outer_atoms_move_out_from_slab_middle_A": {"Ag": -0.71}}, "ground_state": {"method": "r²SCAN", "program": "dft", "energy_above_hull_meV_per_atom": 0, "magnetic_order": "none"}, "notes_on_the_results": {"notes": ["Relaxing forms new Ag–O bonds of 2.27 Å in place of severed ones.", "It moves Ag atoms by up to 2.1 Å, so the values are of a face that has rearranged, and may no longer end as it was cut."]}, "run_times": {"this_property": ["The learned potential PET-OMat, first guess at the structure, which DFT may not use (12 atoms): 8 s on 4 vCPUs (Intel Xeon).", "The learned potential PET-OMat, screening and relaxations of candidate slabs, 3 runs (at most 112 atoms): from 2.4 min (1 face) to 8.1 min (14 faces) on 16 vCPUs, summing to 13 min.", "r²SCAN relaxation in a fixed cell, 4 runs (cell with vacuum): from 58 s to 2.5 min (both of those: 36 atoms, 42 k-points, 5 steps) on 16 vCPUs (AMD EPYC), summing to 8.2 min.", "r²SCAN single point, 8 runs: from 46 s (12 atoms, 1,170 k-points) to 2.7 min (36 atoms, 90 k-points, cell with vacuum) on 16 vCPUs (AMD EPYC), summing to 13 min.", "r²SCAN single point with band energies, 2 runs (cell with vacuum): 88 s (36 atoms, 90 k-points, bands at 29 k-points) and 3.6 min (72 atoms, 45 k-points, bands at 17 k-points) on 16 vCPUs (AMD EPYC).", "Together these used 10 vCPU-hours.", "These runs were for 4 cuts of its faces together."]}}